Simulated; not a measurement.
{"material": "amorphous Ti₀.₇La₀.₃O₁.₈₅ on GaN", "family": "amorphous insulators on GaN and silicon carbide", "design": {"channel": "GaN", "host": "Ti", "guest": "La", "share": 0.3, "nitrogen": 0}, "what": "one cell of amorphous Ti₀.₇La₀.₃O₁.₈₅", "formula": "La10Ti24O63", "method": "Quenched from the melt with the learned potential PET-MAD, which also gave the vibrations, and relaxed with its cell in r²SCAN (our DFT code). The gap with vibrations is from one snapshot, so its difference from the gap at rest is noisy. A gap is at Γ. It passes over one filled level for every 20 anions, and up to as many empty ones that are spread over fewer than ten atoms. The number of empty levels that are passed over is 2 in r²SCAN, 0 in HSE06, and in dielectric-dependent PBE0 0 at rest and 3 in the snapshot. So those four gaps may not all end on the same level. With no empty level passed over in each, and the same filled ones, the gaps would be 3.33, 4.52, 5.00 and 4.69 eV. Our DFT code is version 0.2.0, and VASP is version 6.6.1, in our patched build r10. PET-MAD gives forces in two ways, as the gradient of its energy and by a quicker direct prediction, which needn't agree with it. This cell was quenched with the gradient, and the glasses in the method's own check against measurements with the direct forces. The optical permittivity is from r²SCAN in VASP.", "check_against_measurements": {"summary": "Barriers for holes were compared with 18 photoemission values from three groups, mostly of simple oxides on GaN. A change of insulator within one group's values was 0.63 eV off, against 1.03 eV for predicting no change, but among the metal oxides alone it was hardly better than predicting no change. Barriers for electrons failed the same check (1.6 eV off, no better than no change), and oxynitrides, the interface's own dipole and the other properties are unchecked.", "properties": {"barrier for holes": {"bar": "missed, with an error in a change of 0.63 eV, where 0.5 was allowed and predicting no change gives 1.03", "least_change_taken_as_resolved": "0.65 eV"}}, "failed": {"barrier for electrons": "an error in a change of 1.63 eV, against a bar of 0.50 and 1.60 for predicting no change"}}, "known_limit": "Against 12 measured cases on GaN and SiC, ten of this method's conduction edges were within about 0.8 eV, as often high as low. MgO's was about 3 eV too low, and that of an oxide of Al and Ti 1.5 eV too high. So a change in the barrier for electrons between insulators was no better than predicting none.", "caveats": ["By our own rule, a cell is partly crystallised if its cations' strongest Bragg peak is over half a perfect crystal's. Glassy ones have 0.15 to 0.4 of it, and some lie between.", "The hybrid's gaps of these glasses can miss those of real films by about 2 eV either way. Silica's is 9.9 eV against a measured 8.9 (Afanas'ev and Stesmans, 2000), and MgO's barriers on GaN are 2.3 eV for holes and 0.1 for electrons, against a measured 1.2 and 2.8 (Supardan and colleagues, 2019)."], "quench_ps": 13.8, "partly_crystallised": false, "density_g_cm3": 4.301, "optical_permittivity_zz": 4.551, "gap_ev": {"r2scan": 3.391, "hse06": 4.523, "dielectric_dependent_pbe0": 4.997, "dielectric_dependent_pbe0_with_vibrations": 4.991}, "cations": {"La": {"anions_around": 7.5, "median_bond_angstrom": 2.501}, "Ti": {"anions_around": 5.333, "median_bond_angstrom": 1.924}}, "largest_force_left_ev_angstrom": 0.365, "structure_from_learned_potential": {"lattice_angstrom": [[11.178, 0.0, 0.0], [0.0, 11.178, 0.0], [0.0, 0.0, 11.178]], "sites_fractional": [["O", 0.4255, 0.6338, 0.0355], ["O", 0.0605, 0.5498, 0.6035], ["O", 0.1004, 0.5478, 0.2863], ["O", 0.6184, 0.1788, 0.0122], ["La", 0.2748, 0.5156, 0.1455], ["O", 0.0645, 0.9104, 0.0487], ["O", 0.4557, 0.7209, 0.8009], ["La", 0.2175, 0.2167, 0.9729], ["Ti", 0.5109, 0.4184, 0.3342], ["O", 0.7247, 0.7651, 0.3304], ["O", 0.7286, 0.3888, 0.9668], ["La", 0.0172, 0.7465, 0.6566], ["O", 0.8882, 0.3346, 0.7746], ["O", 0.6416, 0.5184, 0.3782], ["O", 0.0176, 0.8861, 0.4964], ["La", 0.4153, 0.1251, 0.4173], ["O", 0.1801, 0.3355, 0.136], ["O", 0.8611, 0.1043, 0.7689], ["Ti", 0.1654, 0.9486, 0.1952], ["Ti", 0.1236, 0.7645, 0.9937], ["O", 0.8861, 0.5464, 0.0316], ["O", 0.7204, 0.2165, 0.5464], ["Ti", 0.1441, 0.2217, 0.262], ["O", 0.825, 0.9579, 0.3824], ["Ti", 0.2311, 0.1452, 0.6847], ["Ti", 0.7204, 0.7467, 0.1493], ["Ti", 0.9776, 0.1952, 0.6909], ["O", 0.313, 0.0987, 0.8131], ["La", 0.5403, 0.5076, 0.911], ["O", 0.5822, 0.8467, 0.1836], ["O", 0.9435, 0.1236, 0.5259], ["O", 0.8578, 0.4786, 0.246], ["O", 0.3275, 0.5027, 0.8149], ["La", 0.8931, 0.9556, 0.9455], ["Ti", 0.7341, 0.6289, 0.4571], ["Ti", 0.3155, 0.6681, 0.7253], ["Ti", 0.9299, 0.4649, 0.6553], ["O", 0.7816, 0.788, 0.0004], ["Ti", 0.3832, 0.7676, 0.962], ["O", 0.5278, 0.4073, 0.7134], ["O", 0.1197, 0.0607, 0.3373], ["Ti", 0.9204, 0.8209, 0.3557], ["Ti", 0.7822, 0.258, 0.8726], ["Ti", 0.852, 0.6487, 0.9108], ["Ti", 0.7438, 0.4422, 0.127], ["O", 0.2518, 0.0653, 0.5391], ["O", 0.8171, 0.8262, 0.7192], ["O", 0.3401, 0.9721, 0.2485], ["O", 0.1477, 0.1034, 0.127], ["O", 0.5952, 0.9784, 0.4397], ["O", 0.9998, 0.3306, 0.5793], ["O", 0.6539, 0.6982, 0.5782], ["O", 0.1121, 0.2337, 0.7852], ["O", 0.3765, 0.5003, 0.3268], ["O", 0.6085, 0.9182, 0.7322], ["Ti", 0.0808, 0.0327, 0.497], ["La", 0.7588, 0.0106, 0.5867], ["O", 0.4763, 0.9033, 0.9829], ["O", 0.786, 0.9842, 0.1501], ["Ti", 0.4908, 0.2543, 0.1038], ["O", 0.897, 0.724, 0.2055], ["O", 0.029, 0.3056, 0.331], ["O", 0.2535, 0.2607, 0.3711], ["O", 0.6532, 0.2237, 0.7814], ["O", 0.4022, 0.3497, 0.0085], ["O", 0.073, 0.8464, 0.2763], ["O", 0.3323, 0.5535, 0.5921], ["O", 0.4024, 0.1145, 0.0585], ["O", 0.8146, 0.4933, 0.5419], ["O", 0.9061, 0.5819, 0.7719], ["O", 0.6744, 0.6018, 0.1127], ["O", 0.2378, 0.7275, 0.8759], ["O", 0.1035, 0.6247, 0.0702], ["O", 0.5101, 0.3301, 0.4774], ["O", 0.5831, 0.4071, 0.1599], ["O", 0.2757, 0.3009, 0.6277], ["La", 0.1688, 0.437, 0.4595], ["Ti", 0.7363, 0.1365, 0.1219], ["O", 0.2259, 0.7666, 0.6479], ["O", 0.7647, 0.268, 0.2108], ["O", 0.5795, 0.0697, 0.2196], ["Ti", 0.587, 0.2702, 0.6213], ["O", 0.8961, 0.6992, 0.4626], ["Ti", 0.977, 0.5819, 0.1868], ["Ti", 0.6664, 0.7658, 0.7291], ["Ti", 0.6717, 0.938, 0.3086], ["La", 0.8448, 0.3159, 0.4066], ["O", 0.6913, 0.6439, 0.8447], ["O", 0.4928, 0.1433, 0.6299], ["O", 0.0851, 0.0527, 0.6756], ["O", 0.9883, 0.7617, 0.8886], ["La", 0.5146, 0.0659, 0.8417], ["O", 0.45, 0.2693, 0.2593], ["O", 0.2678, 0.8246, 0.0799], ["Ti", 0.3681, 0.4255, 0.6806], ["Ti", 0.4615, 0.9731, 0.1415], ["O", 0.8488, 0.1624, 0.9969]]}, "structure_after_r2scan": {"lattice_angstrom": [[11.012, -0.444, 0.006], [-0.444, 11.08, 0.171], [0.006, 0.171, 11.24]], "sites_fractional": [["O", 0.4373, 0.6005, 0.0048], ["O", 0.0603, 0.5743, 0.6219], ["O", 0.1023, 0.584, 0.2984], ["O", 0.6462, 0.1578, 0.0106], ["La", 0.2967, 0.5811, 0.1717], ["O", 0.1217, 0.9295, 0.0309], ["O", 0.459, 0.7071, 0.7664], ["La", 0.2339, 0.2687, 0.972], ["Ti", 0.5288, 0.3977, 0.3209], ["O", 0.7068, 0.7558, 0.3326], ["O", 0.7425, 0.3874, 0.9728], ["La", 0.0092, 0.7726, 0.6484], ["O", 0.8819, 0.3415, 0.7814], ["O", 0.6692, 0.4965, 0.368], ["O", 0.0118, 0.8995, 0.4756], ["La", 0.3943, 0.1158, 0.4269], ["O", 0.2131, 0.3831, 0.1428], ["O", 0.8296, 0.1149, 0.7748], ["Ti", 0.155, 0.9925, 0.1967], ["Ti", 0.1498, 0.7792, 0.9805], ["O", 0.888, 0.5753, 0.0246], ["O", 0.7369, 0.2325, 0.5729], ["Ti", 0.1643, 0.2635, 0.2671], ["O", 0.7905, 0.9542, 0.4055], ["Ti", 0.199, 0.1244, 0.7115], ["Ti", 0.7216, 0.7625, 0.1438], ["Ti", 0.9524, 0.2157, 0.6946], ["O", 0.2977, 0.1008, 0.8306], ["La", 0.5517, 0.4661, 0.8905], ["O", 0.5557, 0.8185, 0.1905], ["O", 0.9472, 0.1348, 0.5379], ["O", 0.8761, 0.463, 0.2238], ["O", 0.3229, 0.4359, 0.8377], ["La", 0.9401, 0.9788, 0.899], ["Ti", 0.7303, 0.6265, 0.4603], ["Ti", 0.3022, 0.6839, 0.6987], ["Ti", 0.9195, 0.4806, 0.6669], ["O", 0.7954, 0.8097, 0.9967], ["Ti", 0.4139, 0.739, 0.9298], ["O", 0.5155, 0.4115, 0.6853], ["O", 0.1498, 0.0901, 0.3469], ["Ti", 0.8918, 0.8396, 0.3484], ["Ti", 0.7724, 0.2456, 0.893], ["Ti", 0.8494, 0.6758, 0.9067], ["Ti", 0.7504, 0.4676, 0.1163], ["O", 0.2335, 0.0617, 0.5623], ["O", 0.8125, 0.8399, 0.7223], ["O", 0.3119, 0.9468, 0.2353], ["O", 0.1511, 0.1476, 0.131], ["O", 0.5554, 0.9707, 0.4379], ["O", 0.9909, 0.3514, 0.5843], ["O", 0.649, 0.6945, 0.5789], ["O", 0.082, 0.2142, 0.8003], ["O", 0.4223, 0.5057, 0.3111], ["O", 0.5954, 0.9142, 0.7302], ["Ti", 0.0758, 0.048, 0.4958], ["La", 0.7273, 0.0172, 0.5906], ["O", 0.5051, 0.88, 0.9665], ["O", 0.7767, 0.9358, 0.1833], ["Ti", 0.511, 0.2077, 0.1148], ["O", 0.884, 0.7207, 0.2131], ["O", 0.0363, 0.3231, 0.3322], ["O", 0.2619, 0.3057, 0.3882], ["O", 0.6353, 0.2532, 0.7977], ["O", 0.4473, 0.3023, 0.9994], ["O", 0.0226, 0.9062, 0.2528], ["O", 0.3092, 0.5466, 0.6033], ["O", 0.4112, 0.0743, 0.0495], ["O", 0.8061, 0.4971, 0.5523], ["O", 0.8854, 0.6021, 0.7668], ["O", 0.669, 0.6044, 0.1081], ["O", 0.2487, 0.7223, 0.8552], ["O", 0.1088, 0.6491, 0.0745], ["O", 0.5276, 0.3026, 0.4629], ["O", 0.6212, 0.3607, 0.1767], ["O", 0.254, 0.2823, 0.6416], ["La", 0.1521, 0.4569, 0.4707], ["Ti", 0.754, 0.0949, 0.1325], ["O", 0.2399, 0.7926, 0.6177], ["O", 0.79, 0.1868, 0.2498], ["O", 0.5759, 0.0442, 0.2037], ["Ti", 0.5893, 0.2736, 0.6203], ["O", 0.8871, 0.7068, 0.4595], ["Ti", 0.9839, 0.6002, 0.1885], ["Ti", 0.6541, 0.7639, 0.7276], ["Ti", 0.6396, 0.9205, 0.3177], ["La", 0.8376, 0.3228, 0.4016], ["O", 0.6788, 0.6545, 0.8534], ["O", 0.5053, 0.1307, 0.6316], ["O", 0.0551, 0.0126, 0.7013], ["O", 0.0079, 0.7771, 0.8803], ["La", 0.5069, 0.0642, 0.8464], ["O", 0.4355, 0.2409, 0.2519], ["O", 0.3144, 0.7895, 0.062], ["Ti", 0.3495, 0.411, 0.6868], ["Ti", 0.4394, 0.9265, 0.1246], ["O", 0.8657, 0.1432, 0.0049]]}, "run_times": ["r²SCAN and HSE06 on the channel's crystal in our DFT code (4 atoms): 11 s on 16 vCPUs (Intel Xeon).", "melt and quench of the insulator on the channel with PET-MAD, 10 runs (291 atoms): 778 to 7,437 s each on 16 vCPUs (AMD EPYC, Intel Xeon).", "r²SCAN relaxation of the stack in our DFT code, 10 runs (381 atoms): 522 to 970 s each on 16 vCPUs (AMD EPYC, Intel Xeon).", "melt, quench and vibrations of the glass with PET-MAD, on its energy's gradient, 6 runs (97 atoms): 3,051 to 3,163 s each on 4 vCPUs (AMD EPYC).", "r²SCAN relaxation of the glass in our DFT code, 6 runs (97 atoms): 147 to 970 s each on 16 vCPUs (AMD EPYC).", "levels of the glass in our DFT code, once with HSE06 and twice with dielectric-dependent PBE0, 6 runs (97 atoms): 258 to 690 s each on 16 vCPUs (AMD EPYC, Intel Xeon)."]}